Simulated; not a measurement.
{"formula": "Ba2Ca3Au4", "space_group": "P2_1/c", "property": "Bader charges", "method": {"name": "r²SCAN, with Bader's analysis of the density", "program": "our DFT code", "known_error": "In our tests on over 100 crystals, our DFT code's and VASP's mean charges of an element differed by 0.01 e in the median, and by about 0.3 e at most, in perchlorates, where our DFT code's match a calculation with all the electrons."}, "notes": ["A Bader charge is not an oxidation state: in a salt it's usually smaller, and in an alloy it also counts how the atoms share the space.", "Our own script averages the atoms' charges, and gives any maximum of the density on a bond between two like atoms of a non-metal or metalloid to those atoms.", "Electrons between the atoms, as in an electride, count as an atom's unless the density has a maximum there.", "The values leave out spin–orbit coupling."], "values": {"mean_charges_e": {"Ba": 1.18, "Ca": 1.35, "Au": -1.6}, "mean_basin_volumes_Å3": {"Ba": 29.4, "Ca": 15.6, "Au": 40.1}}, "structure": {"cell": {"a": 8.294, "b": 8.313, "c": 8.19, "beta": 109.68}, "sites": [["Ba", "4e", 0.3083, 0.1733, 0.4346], ["Ca", "2a", 0, 0, 0], ["Ca", "4e", 0.2482, 0.6681, 0.2515], ["Au", "4e", 0.0012, 0.6269, 0.872], ["Au", "4e", 0.4123, 0.5416, 0.6299]], "relaxed_in": "r²SCAN", "starting_structure": "a calculated one from the Alexandria database"}, "ground_state": {"method": "r²SCAN", "program": "our DFT code", "energy_above_hull_meV_per_atom": 0, "magnetic_order": "none"}, "run_times": {"this_property": ["Our DFT code, r²SCAN single point with Bader charges (18 atoms, 180 k-points): 38 s on 16 vCPUs (AMD EPYC)."]}}